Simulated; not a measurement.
{"series": "Core levels after a step on several surfaces: CoCp₂ binds at X–H and loses Cp as CpH", "what_changes": "the surface", "about": "These values are gathered from the members' own records, and the series may have further members that aren't given here. A pair of members is compared in the methods that have both. The methods disagree on it if two put it in opposite orders, each by more than any stated margin, and it's otherwise too close to tell if one is within that margin. Signs are counted likewise. A percentage is null where the mean size is within the margin. Agreement between methods doesn't show that they're right.", "quantities": [{"quantity": "Co 2p3/2 binding energy from the clean face's vacuum level, in eV", "methods_and_checks": ["Plane-wave PAW DFT in VASP 6.6.1, as the difference of total energies with and without a core hole, corrected on a surface for the hole's periodic images. Each functional takes the same structure, which r²SCAN+rVV10 in our DFT code relaxed, mostly from a learned potential's proposal. Each element's binding energies are tied to one measured line, so the functionals' agreement on their size shows little, and it's their changes between members that test them. The runs have a frozen core, and on our test molecules r²SCAN's 2p shifts of Al, Si, P and S were on average 6 to 7% larger than all-electron PySCF's, by up to 0.6 eV, and some metals' were off by as large a share or more. A small shift whose initial- and final-state parts nearly cancel can be off by a larger one. A member with unlike atoms of an element gives the sort that its note names. Unless the quantity names an element, that atom can be of another element from one member to the next, as the one that binds comes first. Outside metals each face has its own zero, its vacuum level, so a change of binding energy between faces includes that of their potentials, and spectra wouldn't show it as it stands. Members can differ in their site and coverage, and their own records have the known errors."], "members": [{"member": "Si(100)-(2×1), with one H on each dimer atom", "note": "2p3/2 of Co in C5H5Co, bonded to 5 C, and to 3 Si of the surface; its own record has a doubt; its sort is unchecked against measurements", "r²SCAN": 783.76, "HSE06": 783.96, "PBEsol": 783.49}, {"member": "hydroxylated monoclinic HfO₂(-111), with 2.3 terminal OH and 2.3 bridging OH per nm²", "note": "2p3/2 of Co in C5H5Co, bonded to 5 C, and to 2 O of the surface; its own record has a doubt; its sort is unchecked against measurements", "r²SCAN": 784.76, "HSE06": 785.34, "PBEsol": 784.54}, {"member": "hydroxylated α-Al₂O₃(0001), with 15.3 bridging OH per nm²", "note": "2p3/2 of Co in C5H5Co, bonded to 5 C, and to 3 O of the surface; its own record has a doubt; its sort is unchecked against measurements. Its energy was slow to settle, probably as electrons drifted into a level that the hole pulls down, so every functional's value may include some or all of that transfer.", "r²SCAN": 784.17, "HSE06": 785.23, "PBEsol": 783.56}], "agreement": {"margin": 0.1, "all methods": {"on_each_member's_sign": {"agree": 3, "disagree": 0}, "on_each_pair's_order": {"agree": 2, "disagree": 0, "too_close_to_tell": 1}}, "HSE06 against r²SCAN": {"on_each_member's_sign": {"agree": 3, "disagree": 0}, "on_each_pair's_order": {"agree": 3, "disagree": 0}, "mean_difference": 0.613, "mean_absolute_difference_as_percent_of_the_mean_size": 0.1, "mean_absolute_difference_in_changes_between_members_as_percent_of_their_mean_size": 86.0}, "PBEsol against r²SCAN": {"on_each_member's_sign": {"agree": 3, "disagree": 0}, "on_each_pair's_order": {"agree": 2, "disagree": 0, "too_close_to_tell": 1}, "mean_difference": -0.367, "mean_absolute_difference_as_percent_of_the_mean_size": 0.0, "mean_absolute_difference_in_changes_between_members_as_percent_of_their_mean_size": 39.0}}}, {"quantity": "C 1s binding energy from the clean face's vacuum level, in eV", "methods_and_checks": ["Plane-wave PAW DFT in VASP 6.6.1, as the difference of total energies with and without a core hole, corrected on a surface for the hole's periodic images. Each functional takes the same structure, which r²SCAN+rVV10 in our DFT code relaxed, mostly from a learned potential's proposal. Each element's binding energies are tied to one measured line, so the functionals' agreement on their size shows little, and it's their changes between members that test them. The runs have a frozen core, and on our test molecules r²SCAN's 2p shifts of Al, Si, P and S were on average 6 to 7% larger than all-electron PySCF's, by up to 0.6 eV, and some metals' were off by as large a share or more. A small shift whose initial- and final-state parts nearly cancel can be off by a larger one. A member with unlike atoms of an element gives the sort that its note names. Unless the quantity names an element, that atom can be of another element from one member to the next, as the one that binds comes first. Outside metals each face has its own zero, its vacuum level, so a change of binding energy between faces includes that of their potentials, and spectra wouldn't show it as it stands. Members can differ in their site and coverage, and their own records have the known errors."], "members": [{"member": "Si(100)-(2×1), with one H on each dimer atom", "note": "1s of C in C5H5Co, bonded to H, 2 C and Co; its own record has a doubt; its sort is unchecked against measurements. Its energy was slow to settle, probably as electrons drifted into a level that the hole pulls down, so every functional's value may include some or all of that transfer.", "r²SCAN": 289.4, "HSE06": 289.37, "PBEsol": 289.41}, {"member": "hydroxylated monoclinic HfO₂(-111), with 2.3 terminal OH and 2.3 bridging OH per nm²", "note": "1s of C in C5H5Co, bonded to H, 2 C and Co; its sort is unchecked against measurements", "r²SCAN": 289.3, "HSE06": 289.37, "PBEsol": 289.42}, {"member": "hydroxylated α-Al₂O₃(0001), with 15.3 bridging OH per nm²", "note": "1s of C in C5H5Co, bonded to H, 2 C and Co; its own record has a doubt; its sort is unchecked against measurements", "r²SCAN": 288.38, "HSE06": 288.49, "PBEsol": 288.4}], "agreement": {"margin": 0.1, "all methods": {"on_each_member's_sign": {"agree": 3, "disagree": 0}, "on_each_pair's_order": {"agree": 2, "disagree": 0, "too_close_to_tell": 1}}, "HSE06 against r²SCAN": {"on_each_member's_sign": {"agree": 3, "disagree": 0}, "on_each_pair's_order": {"agree": 2, "disagree": 0, "too_close_to_tell": 1}, "mean_difference": 0.05, "mean_absolute_difference_as_percent_of_the_mean_size": 0.0, "mean_absolute_difference_in_changes_between_members_as_percent_of_their_mean_size": 13.7}, "PBEsol against r²SCAN": {"on_each_member's_sign": {"agree": 3, "disagree": 0}, "on_each_pair's_order": {"agree": 2, "disagree": 0, "too_close_to_tell": 1}, "mean_difference": 0.05, "mean_absolute_difference_as_percent_of_the_mean_size": 0.0, "mean_absolute_difference_in_changes_between_members_as_percent_of_their_mean_size": 10.8}}}, {"quantity": "shift from the substrate's own line, of a surface atom that the species has changed, in eV", "methods_and_checks": ["Plane-wave PAW DFT in VASP 6.6.1, as the difference of total energies with and without a core hole, corrected on a surface for the hole's periodic images. Each functional takes the same structure, which r²SCAN+rVV10 in our DFT code relaxed, mostly from a learned potential's proposal. Each element's binding energies are tied to one measured line, so the functionals' agreement on their size shows little, and it's their changes between members that test them. The runs have a frozen core, and on our test molecules r²SCAN's 2p shifts of Al, Si, P and S were on average 6 to 7% larger than all-electron PySCF's, by up to 0.6 eV, and some metals' were off by as large a share or more. A small shift whose initial- and final-state parts nearly cancel can be off by a larger one. A member with unlike atoms of an element gives the sort that its note names. Unless the quantity names an element, that atom can be of another element from one member to the next, as the one that binds comes first. Outside metals each face has its own zero, its vacuum level, so a change of binding energy between faces includes that of their potentials, and spectra wouldn't show it as it stands. Members can differ in their site and coverage, and their own records have the known errors."], "members": [{"member": "Si(100)-(2×1), with one H on each dimer atom", "note": "2p3/2 of surface Si bonded to 3 Si, and to Co of the species; its sort is unchecked against measurements", "r²SCAN": -0.21, "HSE06": -0.23, "PBEsol": -0.17}, {"member": "hydroxylated monoclinic HfO₂(-111), with 2.3 terminal OH and 2.3 bridging OH per nm²", "note": "1s of surface O bonded to Hf, and to Co of the species; its sort is unchecked against measurements", "r²SCAN": -1.14, "HSE06": -1.26, "PBEsol": -1.04}, {"member": "hydroxylated α-Al₂O₃(0001), with 15.3 bridging OH per nm²", "note": "1s of surface O bonded to 2 Al, and to Co of the species; its own record has a doubt; its sort is unchecked against measurements", "r²SCAN": -1.14, "HSE06": -1.13, "PBEsol": -1.05}], "agreement": {"margin": 0.1, "all methods": {"on_each_member's_sign": {"agree": 3, "disagree": 0}, "on_each_pair's_order": {"agree": 2, "disagree": 0, "too_close_to_tell": 1}}, "HSE06 against r²SCAN": {"on_each_member's_sign": {"agree": 3, "disagree": 0}, "on_each_pair's_order": {"agree": 2, "disagree": 0, "too_close_to_tell": 1}, "mean_difference": -0.0433, "mean_absolute_difference_as_percent_of_the_mean_size": 6.0, "mean_absolute_difference_in_changes_between_members_as_percent_of_their_mean_size": 14.0}, "PBEsol against r²SCAN": {"on_each_member's_sign": {"agree": 3, "disagree": 0}, "on_each_pair's_order": {"agree": 2, "disagree": 0, "too_close_to_tell": 1}, "mean_difference": 0.0767, "mean_absolute_difference_as_percent_of_the_mean_size": 9.2, "mean_absolute_difference_in_changes_between_members_as_percent_of_their_mean_size": 6.5}}}]}